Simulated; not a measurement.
{"formula": "SrAu11Sn", "space_group": "C2/m", "property": "relaxed structure and formation energy", "method": {"name": "r²SCAN", "program": "dft", "known_error": "On alloys and other crystals with few anions or none in our tests, it missed measured formation enthalpies by 0.05 eV per atom and volumes by 1.5% on average. Its competing phases and elements may have used any of our builds. Put on one zero, their energies agreed within 0.13 meV per atom in nine of ten, but about one magnetic run in fifty ended in another state."}, "notes": ["The values with spin–orbit coupling rest on a further run, with no atom moved. All the others leave it out.", "The hull is built from a list of measured and predicted phases of these elements, in the same method. Most of those were relaxed by a learned potential and then loosely by DFT, which in a few left the potential's cell as it was.", "In our tests the cohesive energies of 22 transition metals missed by 0.4 eV per atom on average, and a compound carries its elements' errors in proportion.", "The states at the Fermi level are averaged over about 0.1 eV.", "A label such as Au1 counts that element's sites, in the structure's order.", "The formation energy is relative to fcc Sr (ferromagnetic in r²SCAN, unlike the real metal; the moments lower that metal by about 8 meV per Sr atom), fcc Au and grey Sn.", "Our list of phases has no other structure of this formula, so none was compared.", "r²SCAN puts grey tin, the reference for Sn, about 0.1 eV per atom too far below white tin, the metal (against the real difference in Mehl et al., arXiv:2010.07168). So a metal's formation energy can be about 0.1 eV too high for each Sn atom, as our fit to measured intermetallics also finds, with a wide scatter. That changes its energy above the hull only where elemental Sn is a competing phase."], "values": {"formation_energy_eV_per_atom": -0.208, "energy_above_hull_meV_per_atom": 35, "cohesive_energy_eV_per_atom": 3.49, "band_gap_eV": 0.0, "states_at_fermi_level_per_eV_per_atom": 0.27, "unenhanced_sommerfeld_coefficient_mJ_per_K2_per_mol_of_atoms": 0.63, "density_g_per_cm3": 15.27, "volume_Å3_per_atom": 19.85, "magnetic_order": "none", "formation_energy_with_spin_orbit_eV_per_atom": -0.205, "band_gap_with_spin_orbit_eV": 0.0, "states_at_fermi_level_with_spin_orbit_per_eV_per_atom": 0.28, "dimensions_of_bonding": 3, "is_polar": false, "nearest_neighbours_Å": {"Au–Sn": 2.73, "Au–Au": 2.76, "Sr–Au": 3.42}, "neighbours": {"Sr": "18 Au at 3.42 to 3.75 Å", "Au1": "2 Sn at 2.78 Å, 8 Au (4 at 2.82 and 4 at 2.99 Å) and 2 Sr at 3.75 Å", "Au2": "10 Au at 2.76 to 2.99 Å and 2 Sr at 3.53 Å [icosahedron]", "Au3": "1 Sn at 2.73 Å, 9 Au at 2.76 to 3.36 Å and 2 Sr at 3.45 and 3.47 Å", "Au4": "11 Au at 2.82 to 3.36 Å, 1 Sn at 3.12 Å and 1 Sr at 3.42 Å", "Sn": "10 Au (4 at 2.73, 2 at 2.78 and 4 at 3.12 Å)"}, "shortest_distances_of_other_pairs_Å": {"Sr–Sn": 3.94}, "lowest_mixture_of_other_formulas": [{"formula": "Sr2Au17", "space_group": "R-3m", "share_of_atoms": 0.731, "formation_energy_eV_per_atom": -0.305, "structure_is_from": "Alexandria"}, {"formula": "AuSn", "space_group": "P6_3/mmc", "share_of_atoms": 0.154, "formation_energy_eV_per_atom": -0.13, "structure_is_from": "the Materials Project"}, {"formula": "Au", "share_of_atoms": 0.115}], "energy_above_that_mixture_meV_per_atom": 35}, "structure": {"cell": {"a": 5.564, "b": 12.971, "c": 7.499, "beta": 107.54}, "sites": [["Sr", "2a", 0, 0, 0], ["Au", "2c", 0, 0, 0.5], ["Au", "4e", 0.25, 0.25, 0], ["Au", "8j", 0.0832, 0.3925, 0.212], ["Au", "8j", 0.1305, 0.1825, 0.3457], ["Sn", "2d", 0, 0.5, 0.5]], "relaxed_in": "r²SCAN", "before_relaxation": {"source": "a calculated one from the Alexandria database", "space_group": "C2/m", "cell": {"a": 5.585, "b": 13.202, "c": 7.569, "beta": 108.03}, "sites": [["Sr", "2a", 0, 0, 0], ["Au", "2c", 0, 0, 0.5], ["Au", "4e", 0.25, 0.25, 0], ["Au", "8j", 0.0876, 0.3925, 0.2125], ["Au", "8j", 0.1381, 0.1815, 0.346], ["Sn", "2d", 0, 0.5, 0.5]]}}, "notes_on_the_results": {"notes": ["DFT reaches this structure both by itself and after a learned potential has taken the relaxation's first steps. No distortion of lower symmetry was looked for, except any that an order of spins or orbitals brings, so the crystal may be unstable against one.", "The relaxed crystal is itself among the listed phases, one from Alexandria.", "No lower state came from starting with parallel spins."]}, "run_times": {"relaxation_and_ground_state": ["The learned potential PET-MAD, first guess at the structure, which DFT may not use (13 atoms): 9 s on 4 vCPUs (Intel Xeon).", "r²SCAN single point, 3 runs (13 atoms): from 16 s to 36 s (both of those: 45 k-points, spin-polarised) on 4 vCPUs, summing to 68 s.", "r²SCAN single point, 3 runs (13 atoms): from 8 s (144 k-points, spin-polarised, light settings) to 37 s (375 k-points) on 16 vCPUs, summing to 56 s.", "r²SCAN relaxation, 2 runs (13 atoms): 10 s (60 k-points, 4 steps) and 56 s (160 k-points, 8 steps) on 16 vCPUs (Intel Xeon).", "r²SCAN single point with band energies (13 atoms, 192 k-points, bands at 294 k-points): 29 s on 16 vCPUs (AMD EPYC).", "r²SCAN single point with density of states (13 atoms, 80 k-points, 640-point k-mesh for the density of states): 35 s on 16 vCPUs (Intel Xeon).", "r²SCAN+SOC single point with density of states (13 atoms, 80 k-points, 640-point k-mesh for the density of states): 2.5 min on 16 vCPUs (Intel Xeon).", "Together these used 96 vCPU-minutes."]}}